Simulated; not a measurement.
{"formula": "MgV2O4", "space_group": "P1", "property": "effective masses", "method": {"name": "r²SCAN+U without spin–orbit coupling or phonons, as the bare bands' conductivity masses, averaged over each edge's carriers at 300 K", "program": "The DFT code and BoltzTraP2 26.3.1"}, "notes": ["A carrier's mass is the harmonic mean over directions.", "The distance to the next band is the least at one k-point, among the states within 0.1 eV of the edge.", "The moments are held in their order, which a real crystal may have lost at 300 K. Another order, even of nearly the same energy, can halve or double a heavy mass.", "Values are capped at 50 mₑ. A heavier mass is only rough, and the interpolation's noise can make it far too light.", "These masses can depend strongly on the U, and with the same U two codes differed by a quarter in one of our tests. Real carriers in such a crystal may hop as small polarons, which are left out.", "The remaining notes are on the crystal's structure and ground state.", "In our tests on oxides, the gap in r²SCAN with a U missed measured ones by 0.5 eV on average, and was about as often too wide as too narrow.", "r²SCAN+U can choose the wrong magnetic order, or give one to a crystal that really has none.", "With a U, an order of the d orbitals can distort a crystal far more than it really does."], "caution": "Some of these results are doubtful; see the notes after them.", "structure": {"cell": {"a": 5.937, "b": 5.942, "c": 14.588, "alpha": 90.21, "beta": 90.34, "gamma": 119.69}, "sites": [["Mg", "1a", 0, 0, 0], ["Mg", "1a", 0.0063, 0.005, 0.3746], ["Mg", "1a", 0.1667, 0.3323, 0.833], ["Mg", "1a", 0.3337, 0.6657, 0.6662], ["Mg", "1a", 0.5011, 0.9993, 0.5006], ["Mg", "1a", 0.8348, 0.6672, 0.1659], ["V", "1a", 0.1633, 0.8305, 0.8325], ["V", "1a", 0.3315, 0.161, 0.1663], ["V", "1a", 0.333, 0.6581, 0.2926], ["V", "1a", 0.3355, 0.6693, 0.0422], ["V", "1a", 0.5062, 0.4999, 0.5001], ["V", "1a", 0.6618, 0.3257, 0.957], ["V", "1a", 0.6658, 0.8342, 0.8334], ["V", "1a", 0.6687, 0.3296, 0.3364], ["V", "1a", 0.6687, 0.3382, 0.7104], ["V", "1a", 0.8339, 0.1626, 0.1675], ["V", "1a", 0.9983, 0.994, 0.6226], ["V", "1a", 0.9992, 0.4983, 0.4995], ["O", "1a", 0.0022, 0.0064, 0.2395], ["O", "1a", 0.0186, 0.5178, 0.7538], ["O", "1a", 0.1633, 0.3213, 0.0865], ["O", "1a", 0.1663, 0.8486, 0.0877], ["O", "1a", 0.1704, 0.8173, 0.5783], ["O", "1a", 0.1708, 0.3453, 0.5785], ["O", "1a", 0.313, 0.1473, 0.9128], ["O", "1a", 0.3314, 0.6704, 0.9105], ["O", "1a", 0.3375, 0.6613, 0.4225], ["O", "1a", 0.3669, 0.1901, 0.4188], ["O", "1a", 0.4945, 0.9855, 0.7536], ["O", "1a", 0.4972, 0.516, 0.7548], ["O", "1a", 0.5048, 0.0086, 0.2494], ["O", "1a", 0.5069, 0.4775, 0.2481], ["O", "1a", 0.6492, 0.8152, 0.5794], ["O", "1a", 0.666, 0.3254, 0.0904], ["O", "1a", 0.6669, 0.3368, 0.5791], ["O", "1a", 0.6849, 0.8499, 0.0871], ["O", "1a", 0.8277, 0.1879, 0.4193], ["O", "1a", 0.8297, 0.6463, 0.4205], ["O", "1a", 0.8336, 0.1491, 0.9118], ["O", "1a", 0.8352, 0.6777, 0.9136], ["O", "1a", 0.9779, 0.4802, 0.2489], ["O", "1a", 0.9988, 0.9943, 0.7552]], "relaxed_in": "r²SCAN+U (U = 1 eV on V)", "starting_structure": "a calculated one from the Alexandria database"}, "values": {"electron_mass_mₑ": "over 50", "electron_masses_by_direction_mₑ": {"at 33° from [101]": "over 50", "at 13° from b": "over 50", "at 19° from [11−1]": "over 50"}, "electron_density_of_states_mass_mₑ": 16, "effective_density_of_conduction_states_at_300_K_per_cm3": 1.6e+21, "distance_to_the_next_conduction_band_of_its_spin_eV": 0.01, "hole_mass_mₑ": 7.2, "hole_masses_by_direction_mₑ": {"at 16° from a": 4.5, "at 27° from [01−1]": 6.7, "at 24° from [011]": 21}, "hole_density_of_states_mass_mₑ": 5.4, "effective_density_of_valence_states_at_300_K_per_cm3": 3.1e+20, "distance_to_the_next_valence_band_of_its_spin_eV": 0.01}, "ground_state": {"method": "r²SCAN+U", "program": "dft", "energy_above_hull_meV_per_atom": 56, "magnetic_order": "antiferromagnetic"}, "notes_on_the_results": {"notes": ["Electrons: 62 mₑ at 33° from [101], 110 at 13° from b and 220 at 19° from [11−1], with a harmonic mean of 100. Their density-of-states mass, with all bands and valleys, is 16.1 mₑ. At the edge's own wavevector, the next band of its spin lies 0.06 eV higher. Among the states within 0.1 eV of the edge, that vertical distance falls to about 0.01 eV.", "The gap of these bands, 1.18 eV, is well under HSE06's, 2.63, but HSE06 can overstate the gaps of such compounds, so either may be the nearer.", "The magnetic cell is twice as large as the crystal's primitive cell. That folds the bands, so the next band can be the same one, brought from another wavevector.", "The remaining notes are on the crystal's structure and ground state.", "The crystal's relaxation began in space group Cm with 42 atoms in the primitive cell, and didn't keep that symmetry.", "The crystal lies 56 meV per atom above another structure of this formula, one from the Materials Project in space group I4_1/a."], "on_the_method": {"known_error": "We have no test on magnets or on bands as narrow as its electrons' and holes', whose masses depend strongly on the functional and the U, and whose real carriers often hop as small polarons."}}, "run_times": {"this_property": ["r²SCAN+U single point with band energies, 7 runs (84 atoms, 60 k-points, spin-polarised): from 1.8 min (bands at 7 k-points) to 22 min (bands at 160 k-points) on 16 vCPUs, summing to 90 min.", "BoltzTraP2, band interpolation and Boltzmann transport (84 atoms, 40 bands, 147 irreducible k-points): 15 s on 4 vCPUs (AMD EPYC).", "Together these used 24 vCPU-hours."]}}